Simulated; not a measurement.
{"formula": "TiCr2", "space_group": "P6_3/mmc", "property": "the elastic constants, and the bulk, shear and Young's moduli", "method": {"name": "small strains, starting from the crystal as relaxed in revPBE", "program": "our DFT code", "run_in": "revPBE", "as_run": ["Our DFT code strained the relaxed crystal, in revPBE."], "in_general": "The cell is strained slightly along each independent direction, its atoms are relaxed, and the elastic constants are read from the stresses, in the ground state's own method and magnetic order. The moduli are Hill's means for a dense polycrystal at 0 K. They say how a perfect crystal gives at first, and nothing of when it yields or breaks. Our DFT code, VASP or ABINIT gives the forces and stresses, and our own scripts fit the constants to them. Outside our DFT code they also relax the atoms, and they correct VASP's stress for its cutoff."}, "notes": ["Our DFT code strained the relaxed crystal, in revPBE."], "structure": {"cell": {"a": 4.906, "c": 7.873}, "sites": [["Ti", "4f", "1/3", "2/3", 0.0606], ["Cr", "2a", 0, 0, 0], ["Cr", "6h", 0.83, 0.66, 0.25]], "relaxed_in": "revPBE", "starting_structure": "a measured one from the Crystallography Open Database"}, "values": {"bulk_modulus_in_GPa": 190, "shear_modulus_in_GPa": 71, "Young's_modulus_in_GPa": 190}, "notes_on_the_results": {"notes": ["Elastic constants in GPa (atoms relaxed under strains of about 2%, x along a and y in the plane of a and b): C₁₁ = 303, C₁₂ = 131, C₁₃ = 138, C₃₃ = 284, C₄₄ = 57.6.", "A polycrystal, by Hill's mean: bulk modulus 190 GPa, shear modulus 71.3 GPa, Young's modulus 190 GPa, Poisson's ratio 0.33."]}, "run_times": {"this_calculation": ["Our DFT code, revPBE relaxation in a fixed cell for the elastic constants, 4 runs (12 atoms, 1,764 k-points): from 10 s (3 steps) to 97 s (4 steps) on 16 vCPUs (AMD EPYC), summing to 3.6 min."]}}